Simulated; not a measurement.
{"formula": "La12Co6Sn", "space_group": "Im-3", "property": "magnetic moments under pressure", "method": {"name": "r²SCAN, from cells of slightly less and more volume with the shape and atoms relaxed, at 0 K", "program": "dft", "known_error": "In our tests of r²SCAN on three strongly magnetic metals, the net moment's fall with pressure was within 12% of the measured one in two of them, but three times too small in YFe₂, and in 29 crystals whose d ln m/d ln V was 1 or more, another meta-GGA found no magnetic order in half, and typically differed by a factor of two in the rest."}, "notes": ["The values leave out spin–orbit coupling.", "The remaining notes are on the crystal's structure and ground state.", "r²SCAN puts the magnetic metals Cr, Fe and Co too low in energy beside many of their compounds, so one that has been made can seem unstable, most of all where that element is among its competing phases.", "r²SCAN can give a metal moments that are too large, or that the real one lacks, and can choose the wrong order."], "caution": "Some of these results are doubtful; see the notes after them.", "structure": {"cell": {"a": 10.196}, "sites": [["La", "24g", 0, 0.1913, 0.3103], ["Co", "12e", 0.1111, 0, 0.5], ["Sn", "2a", 0, 0, 0]], "relaxed_in": "r²SCAN", "starting_structure": "a calculated one from the Alexandria database"}, "values": {"log_moment_slope_with_log_volume": 3.52, "hydrostatic_bulk_modulus_GPa": 38.6}, "ground_state": {"method": "r²SCAN", "program": "dft", "energy_above_hull_meV_per_atom": 59, "magnetic_order": "ferrimagnetic", "kind_of_order_is_decided_in_this_method": false}, "notes_on_the_results": {"notes": ["With 2% less and more volume (steps of 0.02 in ln V), and the shape and atoms relaxed, in the same magnetic order, the pressure changes by +0.80 and −0.74 GPa, which is a bulk modulus of 38.6 GPa.", "The integral of the spin density's size, which is 0.46 μB per atom, changes by −7.03% when squeezed and by +7.06% when stretched, so d ln m/d ln V is 3.52. The net moment changes by −0.020 and +0.011 μB per formula unit.", "Its elastic constants didn't settle whether the structure is mechanically stable, and these results are for it with its symmetry kept.", "The remaining notes are on the crystal's structure and ground state.", "The magnetic order is undecided, since the lowest states are too close to rank with confidence.", "A non-collinear magnetic order, of which none was calculated, is likely to be lower."]}, "run_times": {"this_property": ["r²SCAN relaxation in a fixed cell, 6 runs (19 atoms, 6×6×6 k-mesh, spin-polarised): from 79 s (1 step) to 3.6 min (4 steps) on 16 vCPUs (AMD EPYC), summing to 16 min."]}}